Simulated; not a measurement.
{"title": "HF breaking the Ge–Si back bond of (*Si)₂(*SiF)GeF, on Si₀.₅Ge₀.₅(100)-(2×1), with one F on each dimer atom, at site 3", "sort": "cleavage of a back bond", "process": "chemical etching, by neutral molecules or atoms in a vacuum, with no ions, light or solvent", "equation": "(*Si)₂(*SiF)GeF + HF(g) → (*Si)(*SiF)GeF₂ + *SiH", "notation": "A star marks an atom that is bound to the rest of the solid, a dot a dangling bond, and (g) one molecule or atom in the gas.", "surface": "Si₀.₅Ge₀.₅(100)-(2×1), with one F on each dimer atom. It was made from the H-ended face, with F in place of each H.", "molecules": ["HF, hydrogen fluoride"], "series": [{"series": "A molecule breaks one of a surface atom's bonds (the proton's relay: none; the surface: Si₀.₅Ge₀.₅(100)-(2×1), with one F on each dimer atom; the site: 3; the bond: to *Si (a back bond); the atom's end groups: F; the atom's bonds to the solid: 3)", "what_changes": "the etchant", "here": "HF"}, {"series": "A molecule breaks one of a surface atom's bonds (the etchant: HF; the proton's relay: none; the surface: Si₀.₅Ge₀.₅(100)-(2×1), with one F on each dimer atom; the site: 3; the atom's end groups: F; the atom's bonds to the solid: 3; the kind of bond: one to the solid)", "what_changes": "the bond", "here": "to *Si (a back bond)"}, {"series": "A molecule breaks one of a surface atom's bonds (the etchant: HF; the proton's relay: none; the atom's end groups: F; the atom's bonds to the solid: 3; the kind of bond: one to the solid)", "what_changes": "the surface and its site, and where an atom has unlike bonds the one that breaks", "here": "Si₀.₅Ge₀.₅(100)-(2×1), with one F on each dimer atom; site 3; (*Si)₂(*SiF)GeF; bond to *Si (a back bond)"}, {"series": "A molecule breaks one of a surface atom's bonds (the etchant: HF; the proton's relay: none; the surface: Si₀.₅Ge₀.₅(100)-(2×1), with one F on each dimer atom; the site: 3; the atom's end groups at first: F; the kind of bond: one to the solid; the earlier steps' gas: F₂)", "what_changes": "the number of earlier steps on that atom, and where an atom has unlike bonds the one that breaks", "here": "0, (*Si)₂(*SiF)GeF, bond to *Si (a back bond)"}, {"series": "A molecule breaks one of a surface atom's bonds (the etchant: HX; the proton's relay: none; the surface: Si₀.₅Ge₀.₅(100)-(2×1), with one X on each dimer atom; the site: atom 50, (*Si)₂(*SiX)GeX; the bond: to *Si (a back bond); the atom's end groups: X; the atom's bonds to the solid: 3)", "what_changes": "the halogen X", "here": "F"}], "method": {"slab": "The slab was cut from the bulk crystal, with 7 atomic layers and an H-capped back. The lowest 2 layers and their H are held. For this record DFT relaxed all but the 32 held atoms of the slab's 80 (Ge₂₈Si₂₈H₁₆F₈), in a periodic cell of 11.07 by 11.07 Å at 90° (1.22 nm²) that is 25 Å high.", "dft": "Plane-wave PAW DFT, with a cutoff of 570 eV (around which the plane waves fade out), a 2×2 mesh of k-points shifted from Γ by 0.5 and 0.5 of a step, Gaussian smearing of 0.01 eV and a dipole correction. Each gas is one molecule in a box, at the same cutoff. Structures were converged on r²SCAN+rVV10's own forces, to 0.03 eV/Å unless a doubt says otherwise, by our optimiser, in which a learned potential only chooses the next point. Each energy is then a single point with a search for lower electronic states, magnetic ones included. The values in HSE06-D3(BJ), rev-vdW-DF2, RPBE and ωB97M-V are such single points on r²SCAN+rVV10's structures, and not those methods' own minima or saddles. RPBE has no dispersion term, so can put a state that dispersion binds, as it does a large adsorbed molecule, far too high. The values on a finer k-mesh are single points on the same structures.", "search": "Paths were searched with the potential PET-MAD (PET-MAD-S 1.6, learned from r²SCAN without spin), with D3(BJ) added. From 2 choices of reacting atoms it relaxed 96 poses with the bonds half made, tried to climb from 2 of them to saddles, and drove the bonds from 10 other starts, and found 8 paths, repeats included. 4 of the lowest paths were then tried in DFT. The record gives one that runs downhill from the gas if there is one, and otherwise the lowest, preferring those without side reactions. Each saddle has a negative curvature in DFT, and was followed down on both sides. A lower path, or another reaction altogether, may exist. Any barrier between the gas and the path's start wasn't searched for in DFT. Beside those counts, a second search from 23 new starts, with another learned potential, offered DFT two further paths. The lowest product was also sought by a second search, from new starts.", "zero_point_terms": "They are harmonic, from the vibrations of 10 atoms at and around the reacting bonds, with all the others held.", "warnings": "The optimiser's points go through the program's interface for dynamics, which can warn of a trajectory's energy whenever the search jumps to an unrelated structure. A real change of electronic state at a given structure shows against its single point, and is then listed as a doubt."}, "known_errors": ["Where 17 saddles from the same search were set against experiments, mostly for small molecules on silicon and metals, r²SCAN+rVV10's energy from the gas was off by 0.38 eV on average (70% of their mean size), and too low in 16. Against seven measured activation energies of eliminations from silanes, halodisilanes and germanes in the gas, r²SCAN+rVV10 with zero-point terms was off by 0.18 eV on average (8%), and missed our mark on the changes between like reactions (0.28 eV off, or about 100% of their mean size). On those molecules ωB97M-V (7%) and CCSD(T) (5%) met our marks. The highest step of one atom's removal didn't predict the measured activation energies of eight whole etches of Si and SiO₂, and missed our mark. Three of those, all by halogens or their atoms, had a stage for which no path to a stable product was found, and the other five were off by 0.8 eV on average (about 80%).", "In a random 44 steps with a whole barrier, a harder search from another seed moved that by a mean 0.04 eV (3%), and lowered no highest saddle by over 0.05 eV, but in two it found only a barrier 0.3 or 0.5 eV (5 or 48%) higher. Of eight with a partial or stray path, it lowered one by 1.05 eV (75% of those barriers' mean). Of 11 with no barrier, it gave a saddle in one. ", "Energies are electronic ones, extrapolated to no smearing, with no zero-point, thermal or entropy terms and no spin–orbit coupling. They hold for this slab and coverage, and the slab's size wasn't varied for this case."], "doubts": ["The alloy is one random arrangement, with each layer half Ge and every dimer Si–Ge, whereas Ge gathers at a real face."], "reacting_bonds": {"mechanism_searched": "The reacting Ge atom gains F, and the Si atom from which it parts gains H.", "site_and_mechanism": "directly", "bonds_to_form": ["Ge50–F81", "Si42–H82"], "bonds_to_break": ["F81–H82", "Ge50–Si42"]}, "outcome": "One saddle was found on the path.", "values": [{"quantity": "barrier", "definition": "The energy of the saddle less that of the path's start.", "eV": {"r²SCAN+rVV10": 1.81, "HSE06-D3(BJ)": 1.94, "rev-vdW-DF2": 1.73, "RPBE": 1.74, "ωB97M-V": 2.05, "r²SCAN+rVV10 on a finer k-mesh": 1.81}, "agreement": "The slab's 4 methods with dispersion span 0.32 eV, or 18% of r²SCAN+rVV10's value.", "zero_point_term_to_add_eV": {"r²SCAN+rVV10": -0.13}}, {"quantity": "saddle's energy from the gas", "definition": "The energy of the saddle less that of the reactants apart. It's negative where the saddle lies below the gas's level.", "eV": {"r²SCAN+rVV10": 1.23, "HSE06-D3(BJ)": 1.48, "rev-vdW-DF2": 1.24, "RPBE": 1.63, "ωB97M-V": 1.48, "r²SCAN+rVV10 on a finer k-mesh": 1.23}, "agreement": "The slab's 4 methods with dispersion agree on the sign, and span 0.25 eV, or 20% of r²SCAN+rVV10's value. RPBE, without dispersion, has the same sign as r²SCAN+rVV10.", "zero_point_term_to_add_eV": {"r²SCAN+rVV10": -0.06}}, {"quantity": "reverse barrier", "definition": "The energy of the saddle less that of the path's end.", "eV": {"r²SCAN+rVV10": 1.27, "HSE06-D3(BJ)": 1.24, "rev-vdW-DF2": 1.17, "RPBE": 1.17, "ωB97M-V": 1.47, "r²SCAN+rVV10 on a finer k-mesh": 1.27}, "agreement": "The slab's 4 methods with dispersion span 0.30 eV, or 24% of r²SCAN+rVV10's value.", "zero_point_term_to_add_eV": {"r²SCAN+rVV10": -0.06}}, {"quantity": "adsorption energy", "definition": "The energy of the path's start less that of the reactants apart. It's negative where the gas binds, before it reacts. Only places near the reacting sites were searched.", "eV": {"r²SCAN+rVV10": -0.58, "HSE06-D3(BJ)": -0.46, "rev-vdW-DF2": -0.49, "RPBE": -0.11, "ωB97M-V": -0.57, "r²SCAN+rVV10 on a finer k-mesh": -0.58}, "agreement": "The slab's 4 methods with dispersion agree on the sign, and span 0.12 eV, or 21% of r²SCAN+rVV10's value. RPBE, without dispersion, has the same sign as r²SCAN+rVV10.", "zero_point_term_to_add_eV": {"r²SCAN+rVV10": 0.07}}, {"quantity": "reaction energy", "definition": "The energy of the path's end less that of the reactants apart. It's negative where the step releases energy. The product is the minimum in which this path ends, and may not be the lowest.", "eV": {"r²SCAN+rVV10": -0.04, "HSE06-D3(BJ)": 0.23, "rev-vdW-DF2": 0.07, "RPBE": 0.45, "ωB97M-V": 0.01, "r²SCAN+rVV10 on a finer k-mesh": -0.04}, "agreement": "The slab's 4 methods with dispersion disagree on the sign, and span 0.27 eV. RPBE, without dispersion, has the opposite sign to r²SCAN+rVV10.", "zero_point_term_to_add_eV": {"r²SCAN+rVV10": 0.01}}], "rate_constants": {"about": "log₁₀ of rates in s⁻¹ over one saddle at one site, by harmonic transition-state theory. Each takes its method's energies, and r²SCAN+rVV10's quantum vibrations of the atoms that the zero-point terms cover, with those under 50 cm⁻¹ raised to that. The spread is that of the methods with dispersion. It isn't the whole error, since tunnelling, other paths, anharmonic motion and the other atoms' entropy are left out. None is given where a barrier is too low for the theory, or from a molecule that the method binds by under 3kT. They haven't been checked against measurements, and aren't rates of growth or etching.", "tables": [{"of": "From the gas over the saddle. It's for a free site and an ideal gas at 1 Torr, and holds while adsorbed molecules mostly desorb again. None is given where they would mostly fill the site.", "rates": [{"celsius": 25, "log10_per_second": {"r²SCAN+rVV10": -16.7, "HSE06-D3(BJ)": -20.9, "rev-vdW-DF2": -16.9, "RPBE": -23.4, "ωB97M-V": -20.9}, "spread_in_decades": 4.2}, {"celsius": 250, "log10_per_second": {"r²SCAN+rVV10": -8.3, "HSE06-D3(BJ)": -10.7, "rev-vdW-DF2": -8.4, "RPBE": -12.1, "ωB97M-V": -10.7}, "spread_in_decades": 2.4}, {"celsius": 600, "log10_per_second": {"r²SCAN+rVV10": -3.7, "HSE06-D3(BJ)": -5.1, "rev-vdW-DF2": -3.8, "RPBE": -6.0, "ωB97M-V": -5.2}, "spread_in_decades": 1.5}]}, {"of": "From the path's start over the saddle. The molecule can desorb instead, so this doesn't rank gases by how readily they react.", "rates": [{"celsius": 25, "log10_per_second": {"r²SCAN+rVV10": -15.9, "HSE06-D3(BJ)": -18.1, "rev-vdW-DF2": -14.6, "RPBE": null, "ωB97M-V": -19.9}, "spread_in_decades": 5.3}, {"celsius": 250, "log10_per_second": {"r²SCAN+rVV10": -3.6, "HSE06-D3(BJ)": -4.9, "rev-vdW-DF2": -2.9, "RPBE": null, "ωB97M-V": -5.9}, "spread_in_decades": 3.0}, {"celsius": 600, "log10_per_second": {"r²SCAN+rVV10": 2.9, "HSE06-D3(BJ)": 2.1, "rev-vdW-DF2": 3.3, "RPBE": null, "ωB97M-V": 1.5}, "spread_in_decades": 1.8}]}, {"of": "Backwards from the path's end over the saddle.", "rates": [{"celsius": 25, "log10_per_second": {"r²SCAN+rVV10": -7.7, "HSE06-D3(BJ)": -7.3, "rev-vdW-DF2": -5.9, "RPBE": -6.1, "ωB97M-V": -11.1}, "spread_in_decades": 5.2}, {"celsius": 250, "log10_per_second": {"r²SCAN+rVV10": 1.2, "HSE06-D3(BJ)": 1.5, "rev-vdW-DF2": 2.2, "RPBE": 2.1, "ωB97M-V": -0.7}, "spread_in_decades": 2.9}, {"celsius": 600, "log10_per_second": {"r²SCAN+rVV10": 5.9, "HSE06-D3(BJ)": 6.1, "rev-vdW-DF2": 6.6, "RPBE": 6.5, "ωB97M-V": 4.8}, "spread_in_decades": 1.8}]}]}, "notes": ["A separate search over sites and conformers found no product of this equation alone that lies more than 0.05 eV below this path's.", "HSE06-D3(BJ)'s values are less sure, since the program warned of the saddle (dispersion reference change)."], "states": {"about": "All of these are r²SCAN+rVV10's, unless a key names another method. An atom's number is its place in the cell, and a bonded neighbour is any atom within about 1.3 times the sum of the covalent radii, which at a saddle can be a mere contact. Energies count from the surface before the step, with any arriving gas far away. An imaginary wavenumber is from DFT's curvature along a direction that the optimiser's model gave, so its size is a lower limit. Stiff vibrations are the harmonic ones above 1300 cm⁻¹, of the atoms around the reacting bonds alone. Bader's charges are left out where their basins were doubtful, and on a slab with covalent bonds between like atoms, where their signs can mislead. Löwdin's are on another scale, and are too positive by the electrons that their orbitals miss, as their mean shows. A slab's gap and edges are those of the whole thin slab at its k-points, surface states and underside included, so they aren't the material's own. Those points omit Γ, so they can overstate even the slab's gap, and serve only to compare states. Where a molecule has no bound empty level, its LUMO is a state of its box. The dipole is the whole cell's, and is positive where its positive end is on top.", "in_order": [{"state": "the surface before the step", "is": "a minimum", "lengths_Å": {"Ge50–Si42": 2.41}, "bonded_neighbours_Å": {"Si42": "Si49 2.36, Si37 2.37, Si34 2.37, Ge50 2.41", "Ge50": "F74 1.74, Si47 2.40, Si42 2.41, Si53 2.46"}, "loewdin_charges_e": {"Si42": -0.03, "Ge50": 0.53, "mean of all atoms": 0.04}, "gap_eV": {"r²SCAN+rVV10": 1.4, "HSE06-D3(BJ)": 1.82}, "band_edges_from_the_vacuum_eV": {"r²SCAN+rVV10": {"highest_filled": -7.02, "lowest_empty": -5.61}, "HSE06-D3(BJ)": {"highest_filled": -7.36, "lowest_empty": -5.54}}, "dipole_e_Å": -1.38}, {"state": "the arriving gas", "is": "a molecule of HF", "lengths_Å": {"F81–H82": 0.92}, "stiff_vibrations_per_cm": [4095], "bonded_neighbours_Å": {"F81": "H82 0.92", "H82": "F81 0.92"}, "loewdin_charges_e": {"F81": -0.46, "H82": 0.53, "mean of all atoms": 0.04}, "homo_lumo_gap_eV": {"r²SCAN+rVV10": 9.73, "HSE06-D3(BJ)": 10.74}}, {"state": "the path's start", "is": "a minimum", "energy_eV": -0.58, "lengths_Å": {"Ge50–F81": 3.68, "Si42–H82": 3.89, "F81–H82": 0.95, "Ge50–Si42": 2.41}, "stiff_vibrations_per_cm": [3584], "bonded_neighbours_Å": {"Si42": "Si49 2.36, Si37 2.37, Si34 2.38, Ge50 2.41", "Ge50": "F74 1.74, Si47 2.40, Si42 2.41, Si53 2.46", "F81": "H82 0.95", "H82": "F81 0.95"}, "loewdin_charges_e": {"Si42": 0.01, "Ge50": 0.53, "F81": -0.46, "H82": 0.49, "mean of all atoms": 0.04}, "gap_eV": {"r²SCAN+rVV10": 1.4, "HSE06-D3(BJ)": 1.82}, "dipole_e_Å": -1.27}, {"state": "the saddle", "is": "a saddle", "energy_eV": 1.23, "lengths_Å": {"Ge50–F81": 1.98, "Si42–H82": 1.91, "F81–H82": 1.09, "Ge50–Si42": 3.01}, "angles_deg": {"H82–F81–Ge50": 83, "Si42–Ge50–F81": 69, "F81–H82–Si42": 162, "Ge50–Si42–H82": 45}, "imaginary_wavenumber_per_cm": 508, "stiff_vibrations_per_cm": [1487], "bonded_neighbours_Å": {"Si42": "Si49 2.34, Si34 2.37, Si37 2.37", "Ge50": "F74 1.76, F81 1.98, Si47 2.39, Si53 2.44", "F81": "H82 1.09, Ge50 1.98", "H82": "F81 1.09"}, "loewdin_charges_e": {"Si42": -0.22, "Ge50": 0.79, "F81": -0.36, "H82": 0.33, "mean of all atoms": 0.04}, "gap_eV": {"r²SCAN+rVV10": 1.38, "HSE06-D3(BJ)": 1.79}, "dipole_e_Å": -1.36}, {"state": "the path's end", "is": "a minimum", "energy_eV": -0.04, "lengths_Å": {"Ge50–F81": 1.73, "Si42–H82": 1.49, "F81–H82": 2.36, "Ge50–Si42": 3.58}, "stiff_vibrations_per_cm": [2194], "bonded_neighbours_Å": {"Si42": "H82 1.49, Si34 2.35, Si49 2.35, Si37 2.36", "Ge50": "F81 1.73, F74 1.76, Si53 2.44, Si47 2.44", "F81": "Ge50 1.73", "H82": "Si42 1.49"}, "loewdin_charges_e": {"Si42": 0.11, "Ge50": 0.99, "F81": -0.46, "H82": -0.07, "mean of all atoms": 0.04}, "gap_eV": {"r²SCAN+rVV10": 1.5, "HSE06-D3(BJ)": 1.92}, "dipole_e_Å": -1.46}]}, "structures": {"about": "Positions in Å of the reacting groups and the atoms that hold them, with the vacuum along +z. The minima and saddles are r²SCAN+rVV10's. The slab is periodic in its plane, so two bonded atoms may be printed a cell apart.", "the path's start": "Si34 5.54 8.30 12.62; Si37 8.28 5.55 12.40; Si42 6.95 6.85 13.87; Si47 9.76 9.64 13.92; Si49 6.05 5.09 15.14; Ge50 8.81 7.77 15.09; Si53 10.54 6.02 15.15; F74 8.38 8.20 16.73; F81 5.27 8.16 16.04; H82 4.47 8.24 16.53", "the saddle": "Si34 5.53 8.27 12.61; Si37 8.29 5.60 12.44; Si42 6.96 6.91 13.91; Si47 9.81 9.69 13.89; Si49 6.01 5.11 15.07; Ge50 9.38 7.90 15.41; Si53 10.69 5.85 15.16; F74 10.31 8.47 16.80; F81 7.75 8.05 16.53; H82 7.26 7.66 15.64", "the path's end": "Si34 5.47 8.30 12.54; Si37 8.29 5.57 12.38; Si42 6.85 6.84 13.74; Si47 9.83 9.65 14.02; Si49 6.02 5.12 15.12; Ge50 9.60 7.95 15.75; Si53 10.74 5.87 15.21; F74 10.87 8.51 16.84; F81 8.24 7.94 16.83; H82 7.68 7.77 14.55"}, "run_times": ["r²SCAN+rVV10 relaxation, with the learned potential PET-MAD choosing the steps, 9 runs (80 to 82 atoms): 42 to 256 s each on 16 vCPUs (AMD EPYC, Intel Xeon).", "r²SCAN+rVV10 single point, with a search for lower electronic states, 13 runs (80 to 82 atoms): 64 to 382 s each on 16 vCPUs (AMD EPYC, Intel Xeon).", "search for the step's paths with the learned potential PET-MAD and D3(BJ) (82 atoms): 1,220 s on 16 vCPUs (Intel Xeon).", "starts for a second search with the learned potential PET-MAD and D3(BJ) (82 atoms): 395 s on 8 vCPUs (AMD EPYC).", "searches for saddles and their ends with a learned potential, and not DFT (82 atoms): 15 s on one shared H100.", "single points on a second search's paths with the learned potential PET-MAD and D3(BJ) (82 atoms): 30 s on 4 vCPUs (Intel Xeon).", "r²SCAN+rVV10 relaxation of a molecule in the DFT code, with the learned potential PET-MAD choosing the steps (2 atoms): 11 s on 8 vCPUs (AMD EPYC).", "r²SCAN+rVV10 single point of a molecule in the DFT code, with a search for lower electronic states, 2 runs (2 atoms): 13 to 17 s each on 8 vCPUs (AMD EPYC).", "r²SCAN+rVV10 search for saddles and their ends in the DFT code, with the learned potential PET-MAD choosing the steps (82 atoms): 760 s on 16 vCPUs (AMD EPYC).", "search for the lowest product with the learned potential PET-MAD and D3(BJ) (82 atoms): 149 s on 16 vCPUs (Intel Xeon).", "first guesses at the step's saddles with the learned potential PET-MAD and D3(BJ) (82 atoms): 179 s on 16 vCPUs (Intel Xeon).", "relaxations with a learned potential, and not DFT (82 atoms): 15 s on one shared H100.", "checks of the proposed structures with the learned potential PET-MAD and D3(BJ) (82 atoms): 17 s on 8 vCPUs (AMD EPYC).", "rev-vdW-DF2 single point of a molecule in the DFT code, with a search for lower electronic states (2 atoms): 9 s on 8 vCPUs (AMD EPYC).", "RPBE single point of a molecule in the DFT code, with a search for lower electronic states (2 atoms): 6 s on 8 vCPUs (AMD EPYC).", "HSE06-D3(BJ) single point of a molecule in the DFT code, with a search for lower electronic states (2 atoms): 12 s on 8 vCPUs (AMD EPYC).", "ωB97M-V single point of a molecule in the DFT code, with a search for lower electronic states (2 atoms): 30 s on 8 vCPUs (AMD EPYC).", "rev-vdW-DF2 single point, with a search for lower electronic states (80 atoms): 61 s on 16 vCPUs (AMD EPYC).", "RPBE single point, with a search for lower electronic states (80 atoms): 67 s on 16 vCPUs (AMD EPYC).", "HSE06-D3(BJ) single point, with a search for lower electronic states (80 atoms): 24 s on one H200.", "ωB97M-V single point, with a search for lower electronic states (80 atoms): 57 s on one H200.", "rev-vdW-DF2 single points on 3 structures in the DFT code, with a search for lower electronic states (82 atoms): 191 s on 16 vCPUs (AMD EPYC).", "RPBE single points on 3 structures in the DFT code, with a search for lower electronic states (82 atoms): 144 s on 16 vCPUs (AMD EPYC).", "HSE06-D3(BJ) single points on 3 structures in the DFT code, with a search for lower electronic states (82 atoms): 54 s on one H200.", "ωB97M-V single points on 3 structures in the DFT code, with a search for lower electronic states (82 atoms): 156 s on one H200.", "r²SCAN+rVV10 single points on 3 structures in the DFT code, with a search for lower electronic states (82 atoms): 697 s on 16 vCPUs (AMD EPYC).", "r²SCAN+rVV10 force constants by finite differences in the DFT code, 4 runs (80 to 82 atoms): 471 to 634 s each on 16 vCPUs (AMD EPYC).", "r²SCAN+rVV10 force constants by finite differences in the DFT code (2 atoms): 25 s on 8 vCPUs (AMD EPYC)."]}